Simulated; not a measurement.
{"formula": "LiErO2", "space_group": "P2_1/c", "property": "electric field gradients and quadrupole couplings", "method": {"name": "r²SCAN", "program": "our DFT code", "known_error": "In our tests on 74 crystals, 83 quadrupole couplings of various elements lay typically 10% from the measured ones, and within 25% four times in five, though small ones can be far off."}, "notes": ["The gradients are for atoms at rest. Vzz is the tensor's principal value of largest size. A coupling is the size of eQVzz/h, for the isotope's tabulated quadrupole moment Q (Stone, IAEA, INDC(NDS)-0833, 2021). A site's number counts its element's sites in the structure's order.", "Any hyperfine field from the 4f moments of Er is left out.", "The remaining notes are on the crystal's structure and ground state.", "A real form can lie above another if it is made at high pressure or temperature. DFT can also misrank two forms, as r²SCAN puts rutile above anatase, and hcp Co above bcc.", "Er is calculated as trivalent, with its 4f electrons held in the core, so their moment and levels are left out. Its PAW file is pslibrary's, regenerated with an added f projector that was set by agreement with VASP.", "The gap in r²SCAN is usually too narrow, but the 4f levels that are left out, above all Pr's and Tb's, can really lie inside a wide gap, and make the real one narrower still."], "caution": "Some of these results are doubtful; see the notes after them.", "values": {"sites": {"Li": {"Vzz_1e21_V_per_m2": 0.34, "asymmetry": 0.98, "isotope": "7Li", "quadrupole_coupling_size_MHz": 0.33, "highest_NQR_line_MHz": 0.19}, "Er": {"Vzz_1e21_V_per_m2": null}, "O1": {"Vzz_1e21_V_per_m2": -1.65, "asymmetry": 0.54, "isotope": "17O", "quadrupole_coupling_size_MHz": 1.02, "highest_NQR_line_MHz": 0.291}, "O2": {"Vzz_1e21_V_per_m2": -1.72, "asymmetry": 0.76, "isotope": "17O", "quadrupole_coupling_size_MHz": 1.06, "highest_NQR_line_MHz": 0.292}}}, "structure": {"cell": {"a": 6.078, "b": 6.09, "c": 6.158, "beta": 119.01}, "sites": [["Li", "4e", 0.2115, 0.1543, 0.4395], ["Er", "4e", 0.2653, 0.6302, 0.5198], ["O", "4e", 0.0453, 0.6091, 0.7361], ["O", "4e", 0.4906, 0.1692, 0.1596]], "relaxed_in": "r²SCAN", "starting_structure": "a measured one from the Crystallography Open Database"}, "ground_state": {"method": "r²SCAN", "program": "our DFT code", "energy_above_hull_meV_per_atom": 13, "magnetic_order_without_4f_moments": "none"}, "notes_on_the_results": {"notes": ["In 10²¹ V/m², Vzz comes out as +3.86 (asymmetry 0.55) at Er. That isn't given as a value, since the 4f electrons are frozen as a round shell, which leaves out their own gradient.", "Where the asymmetry is near 1, Vzz's sign and axis say little.", "The remaining notes are on the crystal's structure and ground state.", "The crystal lies 13 meV per atom above another structure of this formula, one built by analogy with a form of LiDyO₂, in space group Pnma."]}, "run_times": {"this_property": ["Our DFT code, r²SCAN single point with electric field gradients (16 atoms, 180 k-points): 21 s on 4 vCPUs (AMD EPYC)."]}}